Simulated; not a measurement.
{"formula": "AlSiP3", "space_group": "Pnma", "property": "point defect", "of": {"defect": "Al vacancy"}, "method": {"name": "r²SCAN supercell at one k-point, searched from several starting structures in PBEsol, corrected for its size, and set against HSE06's band edges", "program": "VASP 6.6.1, with our DFT code for the band edges and the permittivity, and pydefect 0.10.1 for the correction", "known_error": "This sort of defect wasn't checked systematically, but donors' levels deeper than 0.1 eV were 0.4 eV from measured ones on average, and anion vacancies' 0.6 eV; formation energies were 0.5 eV off for Schottky and Frenkel pairs, nearly all in halides, and a like calculation of neutral oxygen vacancies was 0.8 eV off."}, "notes": ["Charges from +3 to −3 were calculated, in a supercell of 80 atoms whose images lie 11.8 Å apart. There, at one mean-value k-point, away from Γ, VASP relaxed 17 defect structures with PBEsol, and then, with r²SCAN, the best at each charge that the defect held. A relaxation stops, often at its first step in the second functional, once it is predicted to gain under 4 meV more in the first or 8 meV in the second, and that gain is counted. One that runs out of steps may have up to 50 meV left. The size correction (after Kumagai and Oba) uses a static permittivity of 15 to 22 by axis.", "Two or more of the vacancy's holes can bond the anions around it in many ways, and the search began from few of those. In our tests on cations' vacancies a wider one lowered some states by over 1 eV, and changed the stable charges of 25 of 38, mostly by adding a positive one low in the gap. So at the charges that hold that many holes the energy may be too high, and a stable charge or a level may be missing or wrong."], "caution": "Some of these results are doubtful; see the notes after them.", "values": {"host_band_gap_eV": 0.87, "stable_charges": [0, -1, -2, -3], "further_charges_may_be_stable": true, "transition_levels": [{"charges": "0/-1", "above_valence_band_eV": 0.02, "below_conduction_band_eV": 0.85, "kind": "shallow acceptor"}, {"charges": "-1/-2", "above_valence_band_eV": 0.3, "below_conduction_band_eV": 0.58}, {"charges": "-2/-3", "above_valence_band_eV": 0.58, "below_conduction_band_eV": 0.29}], "formation_energy_with_fermi_level_at_valence_band_top_eV": {"0": 3.15, "-1": 3.17, "-2": 3.46, "-3": 4.05}, "formation_energy_with_fermi_level_in_mid_gap_eV": 2.59, "growth_for_these_energies": {"favours_the_defect": "most", "chemical_potentials_from_elements_at_0_K_eV": {"Al": -1.49}, "in_equilibrium_with": ["the phases into which the crystal would decompose, in its place", "elemental P", "solid AlP from the Materials Project"]}, "opposite_growth": {"chemical_potentials_from_elements_at_0_K_eV": {"Al": -1.38}, "in_equilibrium_with": ["the phases into which the crystal would decompose, in its place", "solid AlP from the Materials Project", "solid SiP₂ from the Materials Project", "solid SiP from the Materials Project"], "adds_to_formation_energy_eV": 0.11}, "unpaired_electrons": {"-1": 0, "-2": 1, "-3": 0}}, "structure": {"cell": {"a": 5.886, "b": 9.886, "c": 6.114}, "sites": [["Al", "4a", 0, 0, 0], ["Si", "4c", 0.0001, 0.25, 0.4378], ["P", "4c", 0.1136, 0.25, 0.0878], ["P", "8d", 0.1101, 0.0588, 0.6068]], "relaxed_in": "r²SCAN", "starting_structure": "a measured one from the Crystallography Open Database"}, "ground_state": {"method": "r²SCAN", "program": "our DFT code", "energy_above_hull_meV_per_atom": 12, "magnetic_order": "none"}, "notes_on_the_results": {"notes": ["Aligned by the mean electrostatic potential, HSE06's valence-band top lies 0.26 eV below r²SCAN's, and its conduction-band bottom 0.08 eV above r²SCAN's, whose gap is 0.53 eV with the supercell's settings. Unless it is said below, a deep level stays put while those edges move, so its depth changes by that edge's shift.", "The level (0/−1) is shallow: no deeper state of its hole was found by a search that began in PBEsol, and a hydrogen-like model with a calculated band mass of 0.41 free-electron masses binds it by roughly 0.019 eV. At a charge of −1 and −2 the hole has a wide orbital made of the band's own states, so that hole's energy is counted from the valence-band top, and moves with it from r²SCAN to HSE06.", "At a charge of −1, its 6 nearest P (at first 2.46 to 2.62 Å away) move about 0.05 Å inwards. At a charge of −2, with one unpaired electron and 47% of the atoms' spin on four P, its 6 nearest P (at first 2.46 to 2.62 Å away) move by under 0.05 Å on average. At a charge of −3, its 6 nearest P (at first 2.46 to 2.62 Å away) move by under 0.05 Å on average.", "These energies put the crystal 12 meV per atom above its competing phases of other formulas, which is within the functional's error, so it is taken as level with them, which narrows the chemical potentials' range or fixes them.", "The following capture's numbers are only for information, and aren't settled, since a carrier has a wide orbital, which so small a cell confines. At a charge of −1 the defect can capture an electron from the conduction-band bottom, which frees 0.58 eV. The atoms then move, by 0.6 amu^½ Å in mass-weighted distance, and give 0.08 eV to phonons, so the emission peaks at 0.50 eV. Of that relaxation, 0.03 eV is the correction for the cell's size, mostly for the ions' polarisation beyond it. The motion and its forces are only those within the cell. They relax too little within the cell for the phonons' energy to be told from noise, but by a classical estimate the band is 0.15 eV wide at half its height at 300 K. As it came, that energy is 40 meV, for a Huang–Rhys factor of 1.9, which is only for information. The two states' parabolas cross 0.83 eV up, which is the classical barrier to capture without light. Any error in HSE06's gap passes into these energies.", "That near the conduction-band bottom, and at so high a charge, (−2/−3) may not lie in the gap at all, given the error of the correction for the cell's size.", "The remaining notes are on the crystal's structure and ground state.", "At its size, the gap in r²SCAN is typically 20 to 40% too narrow, by our tests, and can be under half the real one."]}, "run_times": {"this_property": ["Our DFT code, r²SCAN single point (20 atoms, 36 k-points): 7 s on 4 vCPUs (AMD EPYC).", "Our DFT code, HSE06 single point with band energies (20 atoms, 75 k-points, bands at 6 k-points): 4.6 min on 16 vCPUs (AMD EPYC).", "Our DFT code, r²SCAN single point with band energies (20 atoms, 75 k-points, bands at 4 k-points): 11 s on 4 vCPUs (AMD EPYC).", "Our DFT code, r²SCAN DFPT Γ-point phonons, permittivity and Born charges with their ground state (20 atoms, 48 k-points, 280-point k-mesh for the density and further k-points of its own for the field's response): 88 s on 16 vCPUs (AMD EPYC).", "pydefect, finite-size charge corrections, 20 runs: 2 to 3 s each on 4 vCPUs (AMD EPYC), summing to 56 s.", "Its runs, timed or not, include those on the perfect crystal, and any on an element, but not those behind its hull of competing phases."]}}